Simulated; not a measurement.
{"material": "amorphous Al₀.₆P₀.₄O₁.₉ on InGaP₂", "family": "amorphous insulators on silicon, germanium and other cubic channels", "design": {"channel": "InGaP2", "host": "Al", "guest": "P", "share": 0.4, "nitrogen": 0}, "what": "one periodic stack of amorphous Al₀.₆P₀.₄O₁.₉ and InGaP₂(001), with two interfaces", "formula": "Al30Ga24In24O107P60", "method": "A stack is periodic, with two abrupt interfaces on InGaP₂(001), and has no native oxide, interlayer, hydrogen or fixed charge. Both of the channel's faces end in Ga and In. The insulator has just enough extra anions to take the electrons of the faces' cut bonds. The channel is an unstrained, ordered cell of eight atoms, and not a random alloy. The insulator was melted and quenched between the faces by the learned potential PET-MAD, with every mass set to 25 u, under restraints that keep the channel whole, its back bonds free of anions, the anions apart and the film unpolarised. Then r²SCAN relaxed it for up to about eight steps at one k-point, with the channel's inner planes held, and lined up the two sides by the potentials at their atoms. The insulator's edges are medians over 5 cells of the glass alone, which PET-MAD quenched and r²SCAN relaxed. They are from PBE0 with 1/ε∞ of exact exchange, in one snapshot of PET-MAD's zero-point and 300 K vibrations. The channel's edges are HSE06's at r²SCAN's lattice, with the valence edge raised as spin–orbit coupling raises r²SCAN's. The code is our DFT code, but for the channel's lattice and spin–orbit shift and the glass's ε∞, which are VASP's.", "check_against_measurements": {"summary": "This method failed its check, against internal photoemission from one group on 12 channels and photoemission from seven groups on silicon. Between channels, a change in the insulator's conduction edge over the channel's valence edge was 0.68 eV off (root mean square), where 0.5 was allowed and predicting no change gives 0.70. A change of insulator was 0.69 eV off for electrons, against 0.64, and 0.87 for holes, against 0.92. Without silica, both were about twice as far off as predicting no change. Against internal photoemission, the conduction edges of insulators other than silica lay 0.5 eV too low on silicon, on average, and 0.5 eV too high on germanium. Barriers for holes were 0.7 eV too high on average, and Al₂O₃'s and HfO₂'s on silicon 0.9 to 2.3 eV too high. Nine of the alloy channels weren't compared, SiGe among them. The channel's gap, which the barrier for electrons subtracts, is unchecked, as are the density, the permittivity and the bonds.", "properties": {}}, "caveats": ["The potential feels no long-range field, and it sets where the ions near the interface end up, and so the interface's dipole. Melting eight pairs again in r²SCAN moved their mean barriers by up to 0.7 eV, and the standard errors leave that out.", "A stack has a gap if r²SCAN gives it over 0.3 eV at its one k-point. The others are averaged in, and the mean is unsound if they are the majority.", "By our own rule, a cell is partly crystallised if its cations' strongest Bragg peak is over half a perfect crystal's. Glassy ones have 0.15 to 0.4 of it, and some lie between.", "The hybrid's gaps of these glasses can miss those of real films by about 2 eV either way. Silica's is 9.9 eV against a measured 8.9 (Afanas'ev and Stesmans, 2000)."], "this_stack": {"electron_barrier_ev": 3.433, "hole_barrier_ev": 3.447, "r2scan_gap_at_one_k_point_ev": 2.008}, "mean_of_all_stacks": {"electron_barrier_ev": 3.398, "hole_barrier_ev": 3.482, "percent_with_a_gap": 90.0}, "partly_crystallised": false, "strongest_bragg_peak_of_the_cations": 0.191, "mean_atom_of_the_channel_faces": {"bonds_to_insulator_anions": 2.188, "bonds_to_insulator_cations": 0.25, "bonds_along_the_face": 0.0, "share_with_under_four_bonds": 0.0}, "largest_force_left_ev_angstrom": 0.11, "quench_ps": 14.1, "structure_from_learned_potential": {"lattice_angstrom": [[11.355, 0.0, 0.0], [0.0, 11.355, 0.0], [0.0, 0.0, 33.124]], "sites_fractional": [["Ga", 0.0202, 0.0123, 0.4162], ["In", 0.2383, 0.2198, 0.4379], ["Ga", 0.9668, 0.4769, 0.4186], ["In", 0.2555, 0.7374, 0.4249], ["Ga", 0.5151, 0.0236, 0.4262], ["In", 0.7579, 0.2395, 0.4305], ["Ga", 0.4924, 0.4998, 0.4282], ["In", 0.7038, 0.7253, 0.436], ["P", 0.1152, 0.3617, 0.3894], ["P", 0.383, 0.1348, 0.3866], ["P", 0.125, 0.8665, 0.3822], ["P", 0.3851, 0.6175, 0.3815], ["P", 0.6131, 0.3655, 0.3885], ["P", 0.8876, 0.1295, 0.3817], ["P", 0.6076, 0.8716, 0.3881], ["P", 0.8715, 0.6343, 0.3871], ["Ga", 0.0016, 0.2523, 0.3413], ["In", 0.2565, 0.0026, 0.3423], ["Ga", 0.9961, 0.7472, 0.3426], ["In", 0.2438, 0.4922, 0.3434], ["Ga", 0.5011, 0.254, 0.343], ["In", 0.7469, 0.9948, 0.3441], ["Ga", 0.4973, 0.7496, 0.3426], ["In", 0.7434, 0.4961, 0.3445], ["P", 0.1144, 0.125, 0.2999], ["P", 0.3856, 0.375, 0.2999], ["P", 0.1144, 0.625, 0.2999], ["P", 0.3856, 0.875, 0.2999], ["P", 0.6144, 0.125, 0.2999], ["P", 0.8856, 0.375, 0.2999], ["P", 0.6144, 0.625, 0.2999], ["P", 0.8856, 0.875, 0.2999], ["Ga", 0.0, 0.0, 0.2571], ["In", 0.25, 0.25, 0.2571], ["Ga", 0.0, 0.5, 0.2571], ["In", 0.25, 0.75, 0.2571], ["Ga", 0.5, 0.0, 0.2571], ["In", 0.75, 0.25, 0.2571], ["Ga", 0.5, 0.5, 0.2571], ["In", 0.75, 0.75, 0.2571], ["P", 0.1144, 0.375, 0.2142], ["P", 0.3856, 0.125, 0.2142], ["P", 0.1144, 0.875, 0.2142], ["P", 0.3856, 0.625, 0.2142], ["P", 0.6144, 0.375, 0.2142], ["P", 0.8856, 0.125, 0.2142], ["P", 0.6144, 0.875, 0.2142], ["P", 0.8856, 0.625, 0.2142], ["Ga", 0.0, 0.25, 0.1714], ["In", 0.25, 0.0, 0.1714], ["Ga", 0.0, 0.75, 0.1714], ["In", 0.25, 0.5, 0.1714], ["Ga", 0.5, 0.25, 0.1714], ["In", 0.75, 0.0, 0.1714], ["Ga", 0.5, 0.75, 0.1714], ["In", 0.75, 0.5, 0.1714], ["P", 0.1144, 0.125, 0.1285], ["P", 0.3856, 0.375, 0.1285], ["P", 0.1144, 0.625, 0.1285], ["P", 0.3856, 0.875, 0.1285], ["P", 0.6144, 0.125, 0.1285], ["P", 0.8856, 0.375, 0.1285], ["P", 0.6144, 0.625, 0.1285], ["P", 0.8856, 0.875, 0.1285], ["Ga", 0.9989, 0.0029, 0.0845], ["In", 0.2479, 0.2483, 0.0852], ["Ga", 0.0008, 0.4994, 0.0866], ["In", 0.2421, 0.7595, 0.0869], ["Ga", 0.5011, 0.004, 0.0851], ["In", 0.7517, 0.2471, 0.0836], ["Ga", 0.5044, 0.4995, 0.0883], ["In", 0.7546, 0.7454, 0.0846], ["P", 0.1069, 0.3724, 0.0412], ["P", 0.3833, 0.1247, 0.0421], ["P", 0.1234, 0.8915, 0.0426], ["P", 0.3875, 0.6298, 0.0513], ["P", 0.6158, 0.3822, 0.043], ["P", 0.878, 0.1149, 0.037], ["P", 0.625, 0.8838, 0.0431], ["P", 0.8956, 0.6194, 0.042], ["Ga", 0.0206, 0.2147, 0.9997], ["In", 0.26, 0.0041, 0.9925], ["Ga", 0.0015, 0.7687, 0.0034], ["In", 0.2681, 0.4945, 0.0117], ["Ga", 0.479, 0.2723, 0.0045], ["In", 0.7713, 0.9576, 0.989], ["Ga", 0.4926, 0.7597, 0.0104], ["In", 0.7682, 0.4805, 0.9988], ["P", 0.6267, 0.3268, 0.6813], ["O", 0.4561, 0.7081, 0.5919], ["O", 0.1495, 0.0269, 0.637], ["P", 0.5678, 0.0583, 0.5833], ["O", 0.6396, 0.0351, 0.5441], ["O", 0.4997, 0.3371, 0.6676], ["O", 0.6557, 0.6771, 0.5636], ["Al", 0.0635, 0.4548, 0.5527], ["O", 0.8505, 0.9696, 0.597], ["O", 0.0998, 0.6198, 0.9053], ["O", 0.078, 0.4173, 0.6044], ["P", 0.1664, 0.9472, 0.6003], ["O", 0.6349, 0.255, 0.9025], ["O", 0.8861, 0.8292, 0.7385], ["O", 0.1198, 0.8743, 0.7622], ["Al", 0.3325, 0.1035, 0.8983], ["O", 0.7281, 0.4377, 0.8465], ["P", 0.0372, 0.5191, 0.7914], ["Al", 0.0676, 0.4799, 0.8875], ["O", 0.9975, 0.751, 0.4843], ["P", 0.1511, 0.0047, 0.7594], ["Al", 0.9885, 0.7952, 0.7744], ["O", 0.495, 0.8581, 0.8984], ["Al", 0.7734, 0.4352, 0.7939], ["P", 0.5842, 0.3552, 0.5265], ["O", 0.147, 0.1489, 0.974], ["O", 0.4935, 0.1638, 0.7714], ["O", 0.6308, 0.1437, 0.8318], ["O", 0.5171, 0.5476, 0.8365], ["O", 0.0962, 0.0635, 0.7215], ["O", 0.2152, 0.2478, 0.5935], ["O", 0.5772, 0.6533, 0.9779], ["O", 0.6829, 0.0391, 0.9304], ["Al", 0.1617, 0.1232, 0.6777], ["O", 0.5042, 0.583, 0.7256], ["O", 0.6319, 0.744, 0.6363], ["O", 0.0945, 0.2524, 0.6566], ["O", 0.7141, 0.6405, 0.7054], ["P", 0.7897, 0.6365, 0.5596], ["O", 0.2851, 0.0292, 0.7574], ["O", 0.2601, 0.3927, 0.6487], ["Al", 0.3452, 0.1782, 0.749], ["P", 0.1605, 0.3289, 0.6258], ["O", 0.9871, 0.2487, 0.9411], ["O", 0.2812, 0.8799, 0.6067], ["O", 0.2647, 0.5465, 0.9503], ["O", 0.3132, 0.234, 0.9256], ["P", 0.884, 0.324, 0.9214], ["P", 0.6302, 0.5595, 0.7291], ["O", 0.8552, 0.3909, 0.4479], ["O", 0.425, 0.0154, 0.4737], ["O", 0.693, 0.8085, 0.9412], ["Al", 0.8314, 0.4485, 0.4971], ["O", 0.303, 0.1772, 0.6941], ["P", 0.4304, 0.4495, 0.8455], ["O", 0.3664, 0.4214, 0.453], ["O", 0.5574, 0.2364, 0.5074], ["O", 0.104, 0.0915, 0.4555], ["P", 0.5945, 0.1497, 0.9267], ["O", 0.803, 0.5335, 0.5896], ["O", 0.1697, 0.0172, 0.5604], ["P", 0.9081, 0.8605, 0.4827], ["P", 0.6701, 0.6741, 0.9444], ["O", 0.6997, 0.9094, 0.6965], ["O", 0.6728, 0.0951, 0.6154], ["O", 0.7123, 0.3467, 0.6466], ["Al", 0.661, 0.1228, 0.502], ["O", 0.0642, 0.6051, 0.5382], ["P", 0.0661, 0.6347, 0.4932], ["Al", 0.7105, 0.2748, 0.8533], ["Al", 0.6884, 0.4372, 0.6053], ["O", 0.8115, 0.5931, 0.517], ["O", 0.354, 0.0996, 0.8443], ["O", 0.6779, 0.4144, 0.5003], ["O", 0.9132, 0.9073, 0.4397], ["O", 0.3919, 0.8507, 0.9818], ["O", 0.9314, 0.4438, 0.9084], ["O", 0.7996, 0.3416, 0.9571], ["O", 0.3986, 0.4537, 0.8901], ["O", 0.1324, 0.461, 0.7651], ["O", 0.1621, 0.3793, 0.9112], ["Al", 0.6358, 0.9043, 0.9027], ["O", 0.1301, 0.6965, 0.9759], ["Al", 0.6577, 0.163, 0.7776], ["O", 0.4912, 0.0948, 0.9048], ["O", 0.7398, 0.06, 0.7489], ["O", 0.5939, 0.5981, 0.4534], ["O", 0.291, 0.9856, 0.9298], ["O", 0.1954, 0.3999, 0.5309], ["O", 0.1876, 0.6487, 0.4759], ["Al", 0.3367, 0.3852, 0.5026], ["O", 0.6834, 0.5417, 0.7715], ["O", 0.0572, 0.1757, 0.5274], ["O", 0.0673, 0.8567, 0.5984], ["Al", 0.7271, 0.0676, 0.6943], ["O", 0.4853, 0.3272, 0.8366], ["O", 0.7425, 0.2852, 0.7928], ["O", 0.8615, 0.1854, 0.5862], ["O", 0.5729, 0.1827, 0.9707], ["O", 0.064, 0.4873, 0.8355], ["O", 0.6414, 0.3417, 0.5682], ["O", 0.4663, 0.4215, 0.5298], ["O", 0.9997, 0.5335, 0.4723], ["O", 0.2225, 0.9283, 0.4905], ["O", 0.4764, 0.1492, 0.583], ["Al", 0.3746, 0.8542, 0.9285], ["O", 0.3523, 0.349, 0.7362], ["O", 0.105, 0.0612, 0.7989], ["P", 0.3564, 0.9076, 0.4899], ["Al", 0.1474, 0.2235, 0.9238], ["P", 0.19, 0.6557, 0.9367], ["Al", 0.9186, 0.8318, 0.6076], ["Al", 0.1055, 0.0266, 0.5083], ["O", 0.6954, 0.8467, 0.7918], ["O", 0.8031, 0.1871, 0.4999], ["Al", 0.4127, 0.854, 0.5829], ["O", 0.9154, 0.8668, 0.9736], ["O", 0.2722, 0.7436, 0.9174], ["O", 0.8726, 0.7726, 0.6511], ["O", 0.8449, 0.2559, 0.884], ["O", 0.8689, 0.7392, 0.568], ["P", 0.8127, 0.0876, 0.6132], ["O", 0.3845, 0.8061, 0.4612], ["Al", 0.1935, 0.2399, 0.5414], ["O", 0.6473, 0.0913, 0.4501], ["O", 0.9177, 0.4658, 0.7806], ["O", 0.6478, 0.2045, 0.7001], ["O", 0.7512, 0.6825, 0.8387], ["Al", 0.3536, 0.3259, 0.6842], ["O", 0.2908, 0.2304, 0.4995], ["O", 0.9039, 0.8304, 0.8193], ["O", 0.7838, 0.8171, 0.4891], ["O", 0.6237, 0.6219, 0.9053], ["O", 0.7358, 0.8916, 0.8634], ["Al", 0.9104, 0.2222, 0.536], ["O", 0.0376, 0.651, 0.7841], ["O", 0.383, 0.3814, 0.9796], ["Al", 0.206, 0.1393, 0.8287], ["O", 0.8396, 0.1015, 0.6585], ["Al", 0.7587, 0.9018, 0.7477], ["O", 0.5301, 0.9384, 0.6001], ["Al", 0.7409, 0.7667, 0.6746], ["Al", 0.4781, 0.1737, 0.8259], ["P", 0.5769, 0.6676, 0.6046], ["O", 0.9317, 0.3806, 0.5336], ["Al", 0.2652, 0.3928, 0.7771], ["O", 0.5758, 0.538, 0.616], ["Al", 0.6569, 0.5731, 0.8566], ["O", 0.3224, 0.4672, 0.8187], ["P", 0.773, 0.8123, 0.8283], ["O", 0.6582, 0.4198, 0.7139], ["O", 0.4014, 0.879, 0.5319], ["Al", 0.3165, 0.391, 0.9289], ["O", 0.9651, 0.9482, 0.5117], ["O", 0.1624, 0.142, 0.8791], ["O", 0.784, 0.6127, 0.9562], ["O", 0.2557, 0.2425, 0.7918]]}, "structure_after_r2scan": {"lattice_angstrom": [[11.355, 0.0, 0.0], [0.0, 11.355, 0.0], [0.0, 0.0, 33.124]], "sites_fractional": [["Ga", 0.0256, 0.0132, 0.4162], ["In", 0.2485, 0.2255, 0.4392], ["Ga", 0.9682, 0.4754, 0.4185], ["In", 0.2548, 0.7366, 0.4241], ["Ga", 0.5178, 0.0212, 0.427], ["In", 0.7614, 0.24, 0.4314], ["Ga", 0.4903, 0.4945, 0.4289], ["In", 0.7072, 0.7218, 0.4378], ["P", 0.1169, 0.3598, 0.3898], ["P", 0.3865, 0.1336, 0.3872], ["P", 0.1268, 0.8663, 0.3814], ["P", 0.3854, 0.6148, 0.3818], ["P", 0.6135, 0.3631, 0.3891], ["P", 0.8895, 0.129, 0.3822], ["P", 0.6095, 0.8681, 0.3891], ["P", 0.8732, 0.6342, 0.3876], ["Ga", 0.0022, 0.2523, 0.3415], ["In", 0.2583, 0.0043, 0.3425], ["Ga", 0.9962, 0.7474, 0.3425], ["In", 0.2428, 0.4912, 0.3435], ["Ga", 0.5017, 0.2532, 0.343], ["In", 0.7467, 0.9939, 0.345], ["Ga", 0.4976, 0.7487, 0.3431], ["In", 0.7433, 0.4958, 0.3452], ["P", 0.1144, 0.125, 0.2999], ["P", 0.3856, 0.375, 0.2999], ["P", 0.1144, 0.625, 0.2999], ["P", 0.3856, 0.875, 0.2999], ["P", 0.6144, 0.125, 0.2999], ["P", 0.8856, 0.375, 0.2999], ["P", 0.6144, 0.625, 0.2999], ["P", 0.8856, 0.875, 0.2999], ["Ga", 0.0, 0.0, 0.2571], ["In", 0.25, 0.25, 0.2571], ["Ga", 0.0, 0.5, 0.2571], ["In", 0.25, 0.75, 0.2571], ["Ga", 0.5, 0.0, 0.2571], ["In", 0.75, 0.25, 0.2571], ["Ga", 0.5, 0.5, 0.2571], ["In", 0.75, 0.75, 0.2571], ["P", 0.1144, 0.375, 0.2142], ["P", 0.3856, 0.125, 0.2142], ["P", 0.1144, 0.875, 0.2142], ["P", 0.3856, 0.625, 0.2142], ["P", 0.6144, 0.375, 0.2142], ["P", 0.8856, 0.125, 0.2142], ["P", 0.6144, 0.875, 0.2142], ["P", 0.8856, 0.625, 0.2142], ["Ga", 0.0, 0.25, 0.1714], ["In", 0.25, 0.0, 0.1714], ["Ga", 0.0, 0.75, 0.1714], ["In", 0.25, 0.5, 0.1714], ["Ga", 0.5, 0.25, 0.1714], ["In", 0.75, 0.0, 0.1714], ["Ga", 0.5, 0.75, 0.1714], ["In", 0.75, 0.5, 0.1714], ["P", 0.1144, 0.125, 0.1285], ["P", 0.3856, 0.375, 0.1285], ["P", 0.1144, 0.625, 0.1285], ["P", 0.3856, 0.875, 0.1285], ["P", 0.6144, 0.125, 0.1285], ["P", 0.8856, 0.375, 0.1285], ["P", 0.6144, 0.625, 0.1285], ["P", 0.8856, 0.875, 0.1285], ["Ga", 0.9977, 0.0037, 0.0846], ["In", 0.2461, 0.2498, 0.0849], ["Ga", 0.9992, 0.4999, 0.0865], ["In", 0.2404, 0.761, 0.0871], ["Ga", 0.499, 0.0052, 0.0854], ["In", 0.7482, 0.2498, 0.0834], ["Ga", 0.503, 0.4999, 0.0877], ["In", 0.7534, 0.7459, 0.0846], ["P", 0.1028, 0.3726, 0.0407], ["P", 0.3805, 0.1245, 0.0417], ["P", 0.1217, 0.893, 0.0422], ["P", 0.384, 0.6305, 0.0507], ["P", 0.6119, 0.3825, 0.0411], ["P", 0.8736, 0.1152, 0.0373], ["P", 0.6188, 0.882, 0.0432], ["P", 0.8939, 0.6202, 0.0413], ["Ga", 0.0142, 0.2165, 0.9997], ["In", 0.2545, 0.0082, 0.9913], ["Ga", 0.0006, 0.7689, 0.0034], ["In", 0.2621, 0.4972, 0.0111], ["Ga", 0.4713, 0.2732, 0.0032], ["In", 0.7699, 0.952, 0.9916], ["Ga", 0.4851, 0.7611, 0.0094], ["In", 0.7641, 0.4853, 0.9979], ["P", 0.6283, 0.3246, 0.6818], ["O", 0.4754, 0.7156, 0.5994], ["O", 0.168, 0.0337, 0.6367], ["P", 0.5653, 0.0635, 0.5813], ["O", 0.636, 0.0351, 0.5424], ["O", 0.5008, 0.3378, 0.6694], ["O", 0.6685, 0.6783, 0.5672], ["Al", 0.0734, 0.4489, 0.5533], ["O", 0.8389, 0.9686, 0.597], ["O", 0.0943, 0.6232, 0.9046], ["O", 0.0854, 0.4206, 0.6057], ["P", 0.1781, 0.9608, 0.5984], ["O", 0.6289, 0.2677, 0.9011], ["O", 0.8534, 0.8088, 0.7353], ["O", 0.0942, 0.8751, 0.757], ["Al", 0.3139, 0.1059, 0.8957], ["O", 0.7249, 0.4397, 0.8457], ["P", 0.0283, 0.5157, 0.7897], ["Al", 0.0591, 0.4843, 0.8865], ["O", 0.0068, 0.751, 0.4859], ["P", 0.1353, 0.0037, 0.7572], ["Al", 0.9695, 0.788, 0.7692], ["O", 0.4879, 0.87, 0.8964], ["Al", 0.7663, 0.4344, 0.7929], ["P", 0.5912, 0.3614, 0.5268], ["O", 0.1357, 0.1472, 0.9728], ["O", 0.4849, 0.1519, 0.7757], ["O", 0.6318, 0.1384, 0.8334], ["O", 0.5112, 0.5386, 0.8365], ["O", 0.0865, 0.0675, 0.7193], ["O", 0.2237, 0.2515, 0.5969], ["O", 0.5662, 0.6553, 0.9757], ["O", 0.6647, 0.0492, 0.9243], ["Al", 0.1643, 0.1279, 0.6781], ["O", 0.5152, 0.585, 0.7199], ["O", 0.6655, 0.7514, 0.6391], ["O", 0.0957, 0.256, 0.6578], ["O", 0.731, 0.6292, 0.7027], ["P", 0.8013, 0.6359, 0.5625], ["O", 0.2698, 0.023, 0.7571], ["O", 0.2625, 0.3959, 0.6524], ["Al", 0.3401, 0.1723, 0.752], ["P", 0.1657, 0.333, 0.628], ["O", 0.9781, 0.2546, 0.9413], ["O", 0.2838, 0.8794, 0.6028], ["O", 0.2585, 0.5466, 0.9491], ["O", 0.2982, 0.2328, 0.9253], ["P", 0.8757, 0.3283, 0.9208], ["P", 0.6396, 0.558, 0.7262], ["O", 0.8557, 0.3925, 0.4479], ["O", 0.4318, 0.0101, 0.4753], ["O", 0.6814, 0.816, 0.9419], ["Al", 0.8421, 0.4535, 0.4976], ["O", 0.3032, 0.1791, 0.6969], ["P", 0.4252, 0.44, 0.8463], ["O", 0.3662, 0.4075, 0.4537], ["O", 0.5667, 0.2432, 0.5067], ["O", 0.1134, 0.0912, 0.4546], ["P", 0.5804, 0.1587, 0.9212], ["O", 0.814, 0.5296, 0.5912], ["O", 0.1927, 0.0398, 0.5598], ["P", 0.9166, 0.8597, 0.4828], ["P", 0.6611, 0.6802, 0.9435], ["O", 0.698, 0.9151, 0.6967], ["O", 0.6696, 0.1076, 0.612], ["O", 0.7136, 0.3416, 0.6469], ["Al", 0.6643, 0.1246, 0.5015], ["O", 0.0744, 0.5992, 0.5377], ["P", 0.0699, 0.631, 0.493], ["Al", 0.706, 0.2766, 0.8522], ["Al", 0.6952, 0.4388, 0.6071], ["O", 0.8203, 0.5965, 0.5193], ["O", 0.3346, 0.0918, 0.8418], ["O", 0.6877, 0.421, 0.5021], ["O", 0.9224, 0.9036, 0.4395], ["O", 0.3867, 0.854, 0.9804], ["O", 0.9232, 0.4481, 0.9076], ["O", 0.7888, 0.347, 0.9555], ["O", 0.3974, 0.4457, 0.8912], ["O", 0.1286, 0.4602, 0.7654], ["O", 0.1525, 0.3816, 0.9096], ["Al", 0.6306, 0.9086, 0.9013], ["O", 0.1288, 0.6992, 0.9751], ["Al", 0.6472, 0.1603, 0.7796], ["O", 0.4777, 0.1195, 0.8933], ["O", 0.736, 0.0607, 0.751], ["O", 0.5925, 0.5957, 0.4527], ["O", 0.2861, 0.9886, 0.9285], ["O", 0.2032, 0.3895, 0.5327], ["O", 0.1887, 0.6392, 0.4733], ["Al", 0.3408, 0.3757, 0.5047], ["O", 0.6832, 0.5449, 0.7702], ["O", 0.061, 0.1748, 0.5271], ["O", 0.0683, 0.8859, 0.5928], ["Al", 0.7282, 0.0695, 0.6956], ["O", 0.4771, 0.3178, 0.8363], ["O", 0.7294, 0.2861, 0.7927], ["O", 0.866, 0.1835, 0.5857], ["O", 0.5434, 0.1808, 0.9645], ["O", 0.0533, 0.4962, 0.8346], ["O", 0.6412, 0.3483, 0.5696], ["O", 0.472, 0.4256, 0.5286], ["O", 0.9953, 0.5342, 0.4727], ["O", 0.2283, 0.9256, 0.4924], ["O", 0.4714, 0.1518, 0.5794], ["Al", 0.3693, 0.8577, 0.9271], ["O", 0.3554, 0.3492, 0.7398], ["O", 0.0874, 0.0568, 0.797], ["P", 0.3618, 0.9019, 0.4904], ["Al", 0.1344, 0.2256, 0.923], ["P", 0.1862, 0.6574, 0.9357], ["Al", 0.9264, 0.8423, 0.608], ["Al", 0.1126, 0.0299, 0.5067], ["O", 0.6775, 0.8498, 0.7931], ["O", 0.8074, 0.1866, 0.4997], ["Al", 0.4214, 0.8512, 0.583], ["O", 0.9112, 0.8638, 0.9734], ["O", 0.2696, 0.7441, 0.9164], ["O", 0.9014, 0.7904, 0.6546], ["O", 0.8397, 0.2579, 0.8835], ["O", 0.8831, 0.7363, 0.5718], ["P", 0.8079, 0.0897, 0.6122], ["O", 0.3853, 0.8044, 0.4595], ["Al", 0.2035, 0.2215, 0.5454], ["O", 0.6495, 0.092, 0.4497], ["O", 0.9131, 0.4533, 0.7795], ["O", 0.6458, 0.2021, 0.7008], ["O", 0.7446, 0.6805, 0.836], ["Al", 0.3562, 0.3284, 0.6878], ["O", 0.2977, 0.2206, 0.5017], ["O", 0.8907, 0.8327, 0.8139], ["O", 0.7925, 0.8168, 0.4896], ["O", 0.6186, 0.6328, 0.9031], ["O", 0.7356, 0.8858, 0.8641], ["Al", 0.9153, 0.222, 0.5356], ["O", 0.0202, 0.646, 0.7794], ["O", 0.3715, 0.38, 0.9793], ["Al", 0.1888, 0.135, 0.8269], ["O", 0.8338, 0.1032, 0.6576], ["Al", 0.7389, 0.9036, 0.7489], ["O", 0.5303, 0.9457, 0.6002], ["Al", 0.7762, 0.7714, 0.6821], ["Al", 0.4747, 0.1583, 0.8331], ["P", 0.5983, 0.6756, 0.6106], ["O", 0.9393, 0.3796, 0.5337], ["Al", 0.2592, 0.3886, 0.7783], ["O", 0.5935, 0.5456, 0.622], ["Al", 0.6504, 0.5728, 0.8556], ["O", 0.3138, 0.4594, 0.8211], ["P", 0.763, 0.8112, 0.8272], ["O", 0.6651, 0.4155, 0.7144], ["O", 0.4097, 0.8635, 0.5311], ["Al", 0.3059, 0.3899, 0.9286], ["O", 0.9734, 0.9495, 0.511], ["O", 0.148, 0.1439, 0.8778], ["O", 0.7747, 0.6195, 0.9557], ["O", 0.2381, 0.2384, 0.7904]]}, "definitions": "The barrier for holes is the channel's valence edge less the insulator's, and that for electrons is the insulator's conduction edge less the channel's. By our own rule, the glass's valence edge passes over one filled level for every 20 anions, which in oxides usually puts it 0.2 to 0.7 eV under the highest, and with nitrogen can put it further. Its conduction edge passes over up to as many empty levels that are spread over fewer than ten atoms.", "run_times": ["r²SCAN and HSE06 on the channel's crystal in our DFT code (8 atoms): 85 s on 16 vCPUs (Intel Xeon).", "melt, quench and vibrations of the glass with PET-MAD, 6 runs (116 atoms): 2,844 to 3,034 s each on 4 vCPUs (AMD EPYC).", "r²SCAN relaxation of the glass in our DFT code, with no result: 338 s on 16 vCPUs (AMD EPYC).", "r²SCAN relaxation of the glass in our DFT code, 5 runs (116 atoms): 113 to 223 s each on 16 vCPUs (AMD EPYC).", "levels of the glass in our DFT code, once with HSE06 and twice with dielectric-dependent PBE0, 5 runs (116 atoms): 289 to 526 s each on 16 vCPUs (AMD EPYC, Intel Xeon).", "melt and quench of the insulator on the channel with PET-MAD, 10 runs (245 atoms): 583 to 2,730 s each on 16 vCPUs (AMD EPYC, Intel Xeon).", "r²SCAN relaxation of the stack in our DFT code, 10 runs (245 atoms): 222 to 728 s each on 16 vCPUs (AMD EPYC, Intel Xeon)."]}